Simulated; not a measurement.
{"material": "amorphous SiO₂/largely crystalline HfO₂ with an oxide layer of 50% Al and 50% Po", "family": "dipole layers between amorphous silica and largely crystalline hafnia", "design": {"dopant": "Al", "codopant": "Po", "share": 50}, "added_cations_1e14_per_cm2": {"Al": 3.63, "Po": 3.63}, "method": "Learned potentials made this structure. NEP89 quenched the two films, and PET-MAD relaxed them, and then, with every mass set to 25 u, melted the middle of the stack at 5000 K, held it at 3200 K for 4.5 ps, cooled it to 1400 K in 9 ps and then to 100 K, and relaxed it. r²SCAN at 500 eV (PAW, Γ point, dipole correction) then relaxed it for up to 12 steps, towards 0.12 eV/Å. Atoms tagged 0 stayed where the potentials put them, and those tagged 2 moved as one body. The undoped stacks' and crystalline oxides' values were calculated beforehand in the DFT code, with the same PAW files. A threshold shift is the vacuum step of a blank, which is the same stack with a layer of HfO₂, less this stack's.", "check_against_measurements": "This method missed its check: for six elements, differences between mean shifts were 0.32 V off, where 0.25 was allowed and predicting no change gives 0.44. That supports a large change's direction, and not its size. The other quantities are unchecked. Measured with Al alone, in other stacks: +40 mV for each 10¹⁴/cm² (Suarez-Segovia et al., IEEE Electron Device Letters), and +0.12 V for 0.56 nm of its oxide (Zheng et al., IEEE Transactions on Electron Devices, 2022). No measured shift was compared for Po.", "limits": "There is no silicon channel, gate metal or fixed charge, and the layer was put at the interface by hand. The potentials have no explicit long-range electrostatics. PET-MAD's energies favour large dipoles more than r²SCAN's do, so it probably exaggerates differences between layers. The slab's free faces can set its gap. The melt's height is fixed by an assumed volume for each oxide, which the added thickness mostly repeats.", "note": "This is one small glass. Its step scatters from glass to glass by 0.6 to 1.2 V, depending on the layer, so only the mean of many is a prediction. A state's shares are as the DFT code divides it among the atoms, and another division would give other shares.", "zero_of_the_shifts": "The blank only adds HfO₂ to HfO₂, which should shift nothing, yet its vacuum step lies 0.26 ± 0.05 V from that of the stack with no layer, for an unknown cause. So the zero of these shifts is unsure by about that much, and those from the blank were mostly more negative than the measured ones.", "threshold_shift_of_all_cells_V": {"mean": -0.625, "standard_error": 0.078, "cells": 123, "mean_from_the_stack_with_no_layer": -0.358}, "r2SCAN": {"vacuum_step_hafnia_less_silica_eV": -1.222, "slab_gap_eV": 3.174, "highest_filled_state_shares": {"Si": 0.0, "O": 0.94, "Hf": 0.02, "Po": 0.01, "Al": 0.02}, "lowest_empty_state_shares": {"Si": 0.01, "O": 0.49, "Hf": 0.07, "Po": 0.43, "Al": 0.01}, "threshold_shift_V": -0.644, "largest_force_left_eV_per_angstrom": 0.078, "dopants": {"Al": {"effective_coordination_number": 4.23, "oxygen_bond_angstrom": 1.803, "share_of_its_oxygens_on_Si": 0.25, "share_of_its_oxygens_on_Hf": 0.75}, "Po": {"effective_coordination_number": 3.6, "oxygen_bond_angstrom": 2.093, "share_of_its_oxygens_on_Si": 0.2, "share_of_its_oxygens_on_Hf": 0.8}}, "Si_O_Si_bridges": 42, "oxygens_on_one_Si": 12, "O_O_bonds": 0}, "structure_from_the_learned_potentials": {"cell_angstrom": [10.5, 10.5, 29.0], "elements": "Si O O O O Si O Si O O O O O O O O Si O O O O Si Si O Si Si Si Si O O O O O O O O O Si O O O Si Si O O O Si O Si Si Si Si O O Si O O O O O O O Si Si O O Si Si O Si O O O O O O O Hf O O O O O O Hf Hf Hf Hf Hf Hf Hf O O Hf Hf Hf Hf Hf Hf Hf Hf Hf Hf O O O O O Hf O O O Hf O O Hf O O O O O O O O O O O O O Hf O O Hf O O O O O Hf O O O O O O O Po O O O Al O O Po Po Al O O Al O O Al O O Po O", "tags": "0000011001100101111111111000100010000001101111100111010010010100111111102211121211121211122221211111122122122111212211122212221222112222111221121111111111111111111111", "positions_angstrom": [[9.438, 1.567, 7.303], [3.667, 6.087, 7.463], [10.252, 8.343, 5.683], [7.912, 2.169, 7.456], [0.241, 3.894, 8.584], [9.704, 8.607, 12.208], [8.55, 2.134, 12.197], [0.986, 3.529, 7.211], [6.335, 0.138, 7.218], [9.124, 4.624, 12.76], [5.676, 9.393, 9.868], [3.45, 8.221, 8.986], [4.907, 9.695, 5.326], [1.544, 2.055, 10.845], [9.073, 8.654, 8.182], [0.951, 6.113, 13.316], [0.219, 4.895, 12.494], [7.638, 0.484, 10.401], [0.401, 5.166, 10.902], [5.17, 4.726, 15.701], [5.08, 7.39, 16.438], [6.077, 7.887, 10.374], [2.524, 6.265, 13.75], [8.818, 7.393, 12.88], [9.929, 4.828, 9.632], [6.342, 1.71, 7.573], [2.511, 9.424, 8.396], [1.383, 8.343, 5.886], [1.127, 1.121, 13.811], [2.467, 2.821, 7.334], [5.47, 8.047, 7.266], [5.261, 2.635, 6.757], [8.653, 4.011, 10.262], [9.355, 0.16, 6.523], [1.267, 4.969, 6.537], [10.402, 2.577, 6.447], [9.43, 6.233, 8.923], [3.481, 10.419, 5.738], [10.253, 1.352, 8.697], [1.787, 10.319, 9.498], [5.409, 6.687, 9.488], [2.72, 5.62, 6.216], [4.222, 0.778, 12.837], [6.586, 3.927, 12.017], [5.756, 1.601, 9.115], [5.692, 7.628, 11.903], [2.136, 9.117, 13.402], [7.583, 8.795, 5.938], [6.082, 9.27, 6.402], [6.034, 0.442, 10.224], [6.038, 1.073, 15.114], [9.074, 7.704, 9.467], [2.229, 6.995, 5.452], [10.191, 0.373, 11.015], [9.071, 9.065, 6.594], [2.196, 9.582, 5.168], [2.996, 10.227, 12.583], [1.453, 8.596, 7.492], [3.56, 4.339, 5.55], [7.646, 7.713, 10.173], [3.37, 10.364, 7.378], [10.043, 8.2, 10.665], [4.518, 7.212, 8.275], [3.714, 2.834, 6.237], [8.627, 9.842, 12.533], [9.799, 8.669, 15.627], [8.72, 0.666, 11.567], [8.161, 3.686, 11.801], [2.97, 7.735, 13.254], [0.743, 0.981, 9.958], [5.284, 0.761, 11.622], [3.457, 1.497, 5.307], [0.356, 9.796, 21.806], [3.86, 2.022, 22.014], [3.728, 8.415, 18.695], [7.083, 6.049, 17.899], [2.528, 0.329, 19.507], [7.359, 0.55, 23.395], [5.672, 3.379, 20.182], [7.355, 9.795, 21.808], [0.984, 6.665, 18.14], [3.588, 5.148, 13.351], [3.887, 3.014, 18.347], [5.607, 6.956, 23.826], [7.446, 4.854, 19.661], [3.858, 0.548, 23.393], [9.099, 2.236, 18.26], [7.239, 9.904, 19.735], [0.778, 7.592, 16.376], [2.107, 8.387, 22.29], [9.108, 3.14, 22.31], [9.106, 4.514, 23.779], [2.109, 1.7, 23.83], [5.5, 7.42, 18.394], [5.608, 8.386, 22.29], [0.494, 9.783, 19.529], [8.107, 9.372, 16.415], [3.917, 4.614, 19.716], [5.3, 4.072, 13.543], [5.768, 2.106, 18.492], [2.07, 2.036, 18.675], [7.357, 5.806, 23.405], [3.857, 5.807, 23.404], [7.38, 3.503, 18.034], [9.107, 6.955, 23.825], [5.606, 9.761, 23.757], [6.531, 5.805, 13.881], [2.105, 4.514, 23.779], [5.608, 3.138, 22.311], [0.893, 9.222, 17.624], [0.187, 1.267, 19.136], [8.987, 0.384, 17.292], [0.357, 5.806, 23.403], [9.112, 5.972, 19.79], [3.855, 4.546, 21.825], [0.358, 0.55, 23.393], [5.253, 0.44, 19.458], [1.84, 8.441, 20.23], [2.251, 5.829, 20.144], [0.356, 4.548, 21.824], [5.607, 4.514, 23.779], [7.358, 4.548, 21.824], [5.731, 1.316, 16.672], [0.358, 2.025, 22.015], [9.11, 9.759, 23.758], [2.106, 6.956, 23.824], [0.518, 3.765, 18.094], [3.858, 7.27, 22.008], [0.356, 7.269, 22.007], [9.108, 8.385, 22.29], [5.661, 8.623, 20.228], [9.159, 3.436, 20.065], [2.109, 3.138, 22.31], [9.108, 1.698, 23.832], [7.357, 7.269, 22.007], [7.359, 2.024, 22.016], [2.086, 3.346, 20.204], [5.579, 5.889, 19.836], [0.338, 5.055, 19.753], [5.61, 1.699, 23.832], [2.108, 9.761, 23.759], [10.067, 5.809, 16.029], [9.118, 9.109, 20.017], [3.853, 9.795, 21.805], [1.82, 1.754, 16.635], [1.933, 9.254, 15.063], [7.338, 5.338, 16.01], [7.591, 1.288, 19.247], [7.23, 10.449, 15.032], [3.681, 5.891, 18.043], [3.96, 9.787, 19.879], [9.497, 2.811, 16.178], [0.636, 8.924, 12.853], [0.57, 4.037, 15.998], [0.627, 0.405, 15.622], [4.074, 6.011, 16.309], [7.66, 7.335, 15.636], [6.971, 8.871, 18.008], [1.811, 2.221, 12.584], [6.213, 2.507, 14.371], [2.474, 6.325, 15.449], [2.441, 7.21, 19.041], [4.847, 0.334, 14.256], [3.614, 2.305, 12.912], [6.916, 7.798, 13.593], [1.011, 3.653, 13.126]]}, "structure_after_r2SCAN": {"cell_angstrom": [10.5, 10.5, 29.0], "elements": "Si O O O O Si O Si O O O O O O O O Si O O O O Si Si O Si Si Si Si O O O O O O O O O Si O O O Si Si O O O Si O Si Si Si Si O O Si O O O O O O O Si Si O O Si Si O Si O O O O O O O Hf O O O O O O Hf Hf Hf Hf Hf Hf Hf O O Hf Hf Hf Hf Hf Hf Hf Hf Hf Hf O O O O O Hf O O O Hf O O Hf O O O O O O O O O O O O O Hf O O Hf O O O O O Hf O O O O O O O Po O O O Al O O Po Po Al O O Al O O Al O O Po O", "tags": "0000011001100101111111111000100010000001101111100111010010010100111111102211121211121211122221211111122122122111212211122212221222112222111221121111111111111111111111", "positions_angstrom": [[9.438, 1.567, 7.303], [3.667, 6.087, 7.463], [10.252, 8.343, 5.683], [7.912, 2.169, 7.456], [0.241, 3.894, 8.584], [9.818, 8.64, 12.17], [8.606, 2.141, 12.224], [0.986, 3.529, 7.211], [6.335, 0.138, 7.218], [9.25, 4.627, 12.782], [5.726, 9.42, 9.853], [3.45, 8.221, 8.986], [4.907, 9.695, 5.326], [1.588, 2.099, 10.792], [9.073, 8.654, 8.182], [1.086, 6.132, 13.313], [0.334, 4.926, 12.475], [7.714, 0.497, 10.388], [0.464, 5.225, 10.884], [5.391, 4.869, 15.682], [5.326, 7.538, 16.358], [6.107, 7.914, 10.374], [2.669, 6.316, 13.705], [8.958, 7.42, 12.856], [9.973, 4.851, 9.634], [6.342, 1.71, 7.573], [2.511, 9.424, 8.396], [1.383, 8.343, 5.886], [1.208, 1.172, 13.782], [2.467, 2.821, 7.334], [5.47, 8.047, 7.266], [5.261, 2.635, 6.757], [8.741, 4.002, 10.288], [9.355, 0.16, 6.523], [1.267, 4.969, 6.537], [10.402, 2.577, 6.447], [9.43, 6.233, 8.923], [3.481, 10.419, 5.738], [10.253, 1.352, 8.697], [1.803, 10.329, 9.495], [5.419, 6.718, 9.5], [2.72, 5.62, 6.216], [4.317, 0.835, 12.829], [6.7, 3.982, 12.018], [5.79, 1.613, 9.126], [5.756, 7.707, 11.919], [2.256, 9.148, 13.355], [7.583, 8.795, 5.938], [6.082, 9.27, 6.402], [6.106, 0.457, 10.224], [6.147, 1.148, 15.086], [9.097, 7.711, 9.465], [2.229, 6.995, 5.452], [10.259, 0.408, 11.026], [9.071, 9.065, 6.594], [2.196, 9.582, 5.168], [3.107, 10.271, 12.554], [1.453, 8.596, 7.492], [3.56, 4.339, 5.55], [7.684, 7.719, 10.205], [3.37, 10.364, 7.378], [10.106, 8.233, 10.62], [4.518, 7.212, 8.275], [3.714, 2.834, 6.237], [8.715, 9.852, 12.518], [10.01, 8.832, 15.594], [8.785, 0.689, 11.563], [8.269, 3.7, 11.826], [3.082, 7.767, 13.15], [0.779, 1.01, 9.935], [5.422, 0.769, 11.656], [3.457, 1.497, 5.307], [0.642, 9.952, 21.746], [4.146, 2.178, 21.954], [4.005, 8.582, 18.636], [7.367, 6.208, 17.84], [2.802, 0.495, 19.448], [7.645, 0.705, 23.335], [5.96, 3.53, 20.118], [7.64, 9.951, 21.748], [1.265, 6.809, 18.083], [3.725, 5.192, 13.32], [4.158, 3.163, 18.293], [5.892, 7.112, 23.766], [7.723, 5.001, 19.609], [4.144, 0.704, 23.334], [9.35, 2.388, 18.172], [7.515, 10.045, 19.694], [0.985, 7.723, 16.322], [2.393, 8.543, 22.231], [9.393, 3.296, 22.25], [9.391, 4.67, 23.72], [2.394, 1.855, 23.77], [5.772, 7.575, 18.333], [5.893, 8.542, 22.23], [0.775, 9.944, 19.49], [8.29, 9.515, 16.315], [4.188, 4.769, 19.664], [5.464, 4.191, 13.557], [6.027, 2.241, 18.449], [2.338, 2.196, 18.604], [7.642, 5.962, 23.345], [4.142, 5.962, 23.345], [7.621, 3.654, 17.958], [9.392, 7.111, 23.766], [5.891, 9.916, 23.698], [6.719, 5.884, 13.835], [2.391, 4.67, 23.719], [5.894, 3.294, 22.251], [1.128, 9.37, 17.568], [0.44, 1.405, 19.018], [9.233, 0.575, 17.076], [0.642, 5.961, 23.344], [9.391, 6.11, 19.729], [4.141, 4.702, 21.766], [0.644, 0.705, 23.334], [5.538, 0.599, 19.455], [2.123, 8.597, 20.164], [2.538, 5.996, 20.1], [0.642, 4.703, 21.764], [5.892, 4.67, 23.719], [7.643, 4.704, 21.764], [5.921, 1.372, 16.659], [0.643, 2.18, 21.955], [9.396, 9.915, 23.699], [2.392, 7.111, 23.764], [0.834, 3.931, 18.02], [4.143, 7.426, 21.949], [0.642, 7.425, 21.947], [9.393, 8.541, 22.231], [5.942, 8.762, 20.16], [9.43, 3.579, 19.971], [2.395, 3.294, 22.251], [9.394, 1.854, 23.772], [7.642, 7.425, 21.948], [7.645, 2.18, 21.956], [2.349, 3.502, 20.135], [5.845, 6.042, 19.772], [0.632, 5.211, 19.7], [5.896, 1.855, 23.773], [2.394, 9.917, 23.699], [10.295, 5.931, 16.003], [9.402, 9.273, 19.953], [4.138, 9.95, 21.746], [2.019, 1.904, 16.574], [2.108, 9.27, 15.009], [7.56, 5.493, 15.97], [7.876, 1.406, 19.129], [7.336, 10.524, 14.931], [3.941, 6.058, 17.99], [4.231, 9.946, 19.836], [9.725, 3.028, 16.121], [0.752, 8.96, 12.807], [0.813, 4.181, 15.95], [0.837, 0.483, 15.635], [4.3, 6.169, 16.253], [7.864, 7.479, 15.562], [7.257, 9.021, 17.957], [1.899, 2.239, 12.529], [6.327, 2.594, 14.372], [2.68, 6.422, 15.402], [2.721, 7.366, 18.98], [4.914, 0.432, 14.275], [3.69, 2.339, 12.857], [7.066, 7.861, 13.532], [1.149, 3.694, 13.076]]}, "run_times": ["melt and quench of 2 cells with the learned potential PET-MAD, 64 runs (166 atoms): 2,505 to 5,119 s each on 4 vCPUs (AMD EPYC, Intel Xeon).", "r²SCAN relaxation, 127 runs (166 atoms): 404 to 3,787 s each on 16 vCPUs (AMD EPYC, Intel Xeon).", "HSE06 single point, 4 runs (166 atoms): 652 to 1,815 s each on 16 vCPUs (AMD EPYC, Intel Xeon)."]}